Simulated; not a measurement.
{"formula": "SnTaF7", "space_group": "P2_1/m", "property": "dielectric response", "method": {"name": "r²SCAN perturbation theory, at 0 K", "program": "dft"}, "notes": ["The indices and the reflectance, at normal incidence, hold well below the gap and above the vibrations, and the polarisability is by Clausius and Mossotti's relation. A single permittivity is a mean over directions, and the single index and the reflectance follow from the mean electronic permittivity. The principal indices are listed lowest first, and the birefringence is their spread.", "Tensors have x along a and y in the plane of a and b, and a Born tensor is that of the atom at its site's listed position, with a row for each direction of the field. An element's sites are numbered in the structure's order.", "The listed frequencies are harmonic, at Γ and transverse, with each degenerate set given once, and a negative one is imaginary. Stability away from Γ wasn't calculated.", "The values leave out spin–orbit coupling.", "The remaining notes are on the crystal's structure and ground state.", "The gap of a halide in r²SCAN is typically 25 to 35% too narrow, by our tests.", "With spin–orbit coupling a gap in r²SCAN is usually too narrow, so it needn't be nearer the real one than the gap without."], "caution": "Some of these results are doubtful; see the notes after them.", "values": {"static_permittivity": null, "electronic_permittivity": 2.91, "ionic_permittivity": null, "refractive_index": 1.71, "principal_refractive_indices": [1.696, 1.707, 1.719], "birefringence": 0.023, "reflectance_below_the_gap": 0.068, "electronic_polarisability_Å3_per_formula_unit": 11.5, "static_permittivity_tensor": null, "electronic_permittivity_tensor": [[2.88, 0, 0], [0, 2.91, 0], [0, 0, 2.96]], "born_charges_e": [{"site": "Sn", "mean": 3.45, "tensor": [[3.42, 0, -0.12], [0, 3.51, 0], [-0.04, 0, 3.43]]}, {"site": "Ta", "mean": 5.68, "tensor": [[5.67, 0, 0.22], [0, 5.4, 0], [0.07, 0, 5.96]]}, {"site": "F1", "mean": -1.23, "tensor": [[-1.62, 0, 0.83], [0, -0.53, 0], [0.9, 0, -1.53]]}, {"site": "F2", "mean": -1.39, "tensor": [[-1.56, 0, 1.08], [0, -0.55, 0], [1.14, 0, -2.06]]}, {"site": "F3", "mean": -1.38, "tensor": [[-1.18, 0, -1.07], [0, -0.51, 0], [-1.15, 0, -2.44]]}, {"site": "F4", "mean": -1.47, "tensor": [[-1.23, -0.72, -0.5], [-0.79, -2.15, -0.28], [-0.44, -0.22, -1.03]]}, {"site": "F5", "mean": -1.1, "tensor": [[-1.14, -0.71, 0.03], [-0.72, -1.51, 0.05], [-0.02, 0.01, -0.65]]}], "infrared_active_frequencies_cm-1": [-32, 67, 79, 106, 108, 131, 137, 183, 230, 242, 261, 266, 268, 302, 320, 331, 360, 406, 412, 443, 454, 598, 612, 667], "permittivity_that_each_adds": null, "other_optical_frequencies_cm-1": [-23, 47, 57, 63, 81, 87, 88, 111, 123, 130, 163, 229, 243, 245, 253, 271, 299, 318, 358, 366, 400, 407, 425, 474, 580, 622, 668], "highest_polar_longitudinal_frequency_cm-1": 685}, "structure": {"cell": {"a": 5.009, "b": 7.32, "c": 6.743, "beta": 92.66}, "sites": [["Sn", "2e", -0.0715, 0.25, 0.323], ["Ta", "2e", 0.4555, 0.25, 0.7972], ["F", "2e", 0.1607, 0.25, 0.9637], ["F", "2e", 0.5815, 0.25, 0.5115], ["F", "2e", 0.6205, 0.25, 0.0806], ["F", "4f", 0.2096, 0.0693, 0.6578], ["F", "4f", 0.3179, 0.545, 0.1981]], "relaxed_in": "r²SCAN", "starting_structure": "a calculated one from the Open Quantum Materials Database"}, "ground_state": {"method": "r²SCAN", "program": "dft", "energy_above_hull_meV_per_atom": 0, "magnetic_order": "none"}, "notes_on_the_results": {"notes": ["Light that passes straight through the layers has indices of 1.707 and 1.719, which differ by 0.012.", "The static permittivity is too unsure to count as a result. A vibration at Γ is imaginary, at 32i cm⁻¹, so in r²SCAN the crystal would distort, unless zero-point motion or heat holds it. The ions' response holds only at a minimum. Moving the atoms along the vibration at 32i cm⁻¹ would lower the space group to P2_1. From the electrons and the real vibrations alone, the static permittivity would be 6.86 along b, and from 12.1 to 16.2 in the plane of a and c, with a mean of 11.7. That leaves out a polar vibration that came out imaginary or at zero, so a real crystal's value may be far higher for a field along that vibration's dipole.", "The lowest optical vibration's kinetic energy is 53% Sn and 42% F, and the highest one's 100% F.", "By site, the lowest vibration's kinetic energy is 53% Sn and 32% F4.", "The structure's symmetry forbids piezoelectricity.", "The remaining notes are on the crystal's structure and ground state.", "The crystal's relaxation moved far from the starting structure."], "on_the_method": {"known_error": "In our tests against measurements, in r²SCAN, electronic permittivities under 5, in transition metals' compounds, were typically 10% off (4 crystals)."}}, "run_times": {"this_property": ["r²SCAN DFPT Γ-point phonons, permittivity and Born charges with their ground state (18 atoms, 40 k-points, further k-points of its own for the field's response): 40 s on 16 vCPUs (AMD EPYC)."]}}